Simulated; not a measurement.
{"formula": "SrRu2O6", "space_group": "P6_3/mcm", "property": "electric field gradients and quadrupole couplings", "method": {"name": "r²SCAN", "program": "dft", "known_error": "In our tests on 74 crystals, none a known magnet or with a U, 83 quadrupole couplings lay typically 10% from the measured ones, but small ones can be far off, and in four salts with nearly degenerate d orbitals Fe's Mössbauer splittings were mostly 1.6 to 3 times too large."}, "notes": ["The gradients are for atoms at rest. Vzz is the tensor's principal value of largest size. A coupling is the size of eQVzz/h, for the isotope's tabulated quadrupole moment Q (Stone, IAEA, INDC(NDS)-0833, 2021).", "The gradients are those of the magnetic state, whose order, uneven filling of the orbitals or slight distortion can give a site a gradient or an asymmetry that the structure's symmetry forbids. Where it makes a site's atoms differ, the largest is given. An NQR line leaves out the hyperfine field of that order, which would split it.", "The remaining notes are on the crystal's structure and ground state.", "r²SCAN can choose the wrong magnetic order, or give one to a crystal that really has none."], "caution": "Some of these results are doubtful; see the notes after them.", "values": {"sites": {"Sr": {"Vzz_1e21_V_per_m2": -4.02, "asymmetry": 0.0, "isotope": "87Sr", "quadrupole_coupling_size_MHz": 29.6, "highest_NQR_line_MHz": 4.94}, "Ru": {"Vzz_1e21_V_per_m2": 4.84, "asymmetry": 0.0, "isotope": "101Ru", "quadrupole_coupling_size_MHz": 53.8, "highest_NQR_line_MHz": 16.2}, "O": {"Vzz_1e21_V_per_m2": -4.11, "asymmetry": 0.89, "Vzz_axis": "at 86° to its shortest bond (to Ru)", "isotope": "17O", "quadrupole_coupling_size_MHz": 2.55, "highest_NQR_line_MHz": 0.685}}}, "structure": {"cell": {"a": 5.203, "c": 10.598}, "sites": [["Sr", "2a", 0, 0, 0.25], ["Ru", "4d", "1/3", "2/3", 0], ["O", "12k", 0.3779, 0, 0.0994]], "relaxed_in": "r²SCAN", "starting_structure": "a calculated one from the Open Quantum Materials Database"}, "ground_state": {"method": "r²SCAN", "program": "dft", "energy_above_hull_meV_per_atom": 0, "magnetic_order": "antiferromagnetic"}, "notes_on_the_results": {"notes": ["By Löwdin's projections, O's p orbital along the axis of Vzz holds 1.69 electrons, and the two across it 1.59 each on average. These counts move charge from anions to cations, so they compare only between sites with like neighbours, and to about 0.03 electron. In our tests an imbalance of under 0.2 electron followed the gradient poorly.", "Where the asymmetry is near 1, Vzz's sign and axis say little.", "The remaining notes are on the crystal's structure and ground state.", "Without a U, the gap in r²SCAN of a compound with moments on an open d shell can be several times too narrow.", "The ground state leaves out spin–orbit coupling, which is strong on Ru, and can change or remove the moments, and with them the order and any gap."]}, "run_times": {"this_property": ["r²SCAN single point with electric field gradients (18 atoms, 196 k-points, spin-polarised): 62 s on 4 vCPUs (AMD EPYC).", "r²SCAN single point (18 atoms, 196 k-points, spin-polarised): 69 s on 4 vCPUs (AMD EPYC).", "Together these used 8.7 vCPU-minutes."]}}